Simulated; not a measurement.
{"formula": "C24H32Lu2O22", "space_group": "P-1", "property": "refractive index and optical absorption", "method": {"name": "r²SCAN+rVV10 by independent particles, moved to HSE06's gap, without excitons, local fields, phonons or spin–orbit coupling", "program": "dft", "known_error": "In our tests on 54 crystals with direct gaps over 1.2 eV, it missed the refractive index measured below the gap by 3% on average, while Abbe numbers were about a quarter too high, and absorption near the edge was often only half the measured."}, "notes": ["Local fields would lower the index and the absorption most for light polarised perpendicular to its chains.", "r²SCAN puts lutetium's filled 4f level too high, so it may form the valence top here or mix into it, where a real crystal's doesn't.", "Coordinates of k are in the reciprocal axes of the conventional cell.", "The remaining notes are on the crystal's structure and ground state.", "The gap in r²SCAN+rVV10 is typically 20 to 30% too narrow, by our tests."], "structure": {"cell": {"a": 7.407, "b": 9.782, "c": 10.398, "alpha": 88.56, "beta": 81.03, "gamma": 85.46}, "sites": [["Lu", "2i", 0.2194, 0.2599, 0.0446], ["H", "2i", 0.0573, 0.136, 0.7854], ["H", "2i", 0.0404, 0.0927, 0.2439], ["H", "2i", 0.1164, 0.6542, 0.0755], ["H", "2i", 0.1246, 0.8202, 0.7984], ["H", "2i", 0.1437, 0.5895, 0.938], ["H", "2i", 0.1348, 0.8218, 0.2457], ["H", "2i", 0.1491, 0.975, 0.0766], ["H", "2i", 0.1745, 0.2788, 0.3661], ["H", "2i", 0.1917, 0.2081, 0.5945], ["H", "2i", 0.2314, 0.8793, 0.6015], ["H", "2i", 0.2395, 0.9818, 0.3803], ["H", "2i", 0.2495, -0.0215, 0.9311], ["H", "2i", 0.2942, 0.6848, 0.4497], ["H", "2i", 0.3036, 0.6159, 0.6811], ["H", "2i", 0.4023, 0.6955, 0.093], ["H", "2i", 0.4019, 0.7719, 0.9543], ["C", "2i", 0.2047, 0.3513, 0.435], ["C", "2i", 0.2124, 0.3126, 0.5629], ["C", "2i", 0.2261, 0.525, 0.2549], ["C", "2i", 0.2339, 0.4857, 0.3939], ["C", "2i", 0.2492, 0.3626, 0.7895], ["C", "2i", 0.2467, 0.4077, 0.6523], ["C", "2i", 0.2697, 0.5811, 0.4829], ["C", "2i", 0.2755, 0.5427, 0.6116], ["C", "2i", 0.3484, 0.9327, 0.5571], ["C", "2i", 0.3531, 0.9892, 0.4333], ["C", "2i", 0.4941, 0.8797, 0.7564], ["C", "2i", 0.4955, 0.9431, 0.6244], ["O", "2i", 0.0025, 0.185, 0.2164], ["O", "2i", 0.073, 0.6634, 0.9911], ["O", "2i", 0.057, 0.9028, 0.2268], ["O", "2i", 0.191, 0.0362, 0.0033], ["O", "2i", 0.2113, 0.4323, 0.1758], ["O", "2i", 0.2296, 0.2369, 0.8205], ["O", "2i", 0.233, 0.6496, 0.2202], ["O", "2i", 0.2683, 0.4455, 0.8768], ["O", "2i", 0.3419, 0.8475, 0.8202], ["O", "2i", 0.3563, 0.1393, 0.2015], ["O", "2i", 0.4775, 0.7415, 0.0217]], "relaxed_in": "r²SCAN+rVV10", "starting_structure": "a measured one from the Crystallography Open Database"}, "values": {"refractive_index_at_long_wavelengths": 1.72, "electronic_permittivity": 2.95, "refractive_index_at_589_nm": 1.76, "refractive_index_at_589_nm_by_polarisation": {"at 31° from a": 1.59, "at 29° from b": 1.77, "at 21° from c": 1.92}, "birefringence_at_long_wavelengths": 0.279, "birefringence_at_589_nm": 0.329, "abbe_number": 22, "onset_of_direct_absorption_at_1_per_μm_eV": 4.23, "onset_above_band_gap_eV": 0.06, "onset_of_direct_absorption_at_10_per_μm_eV": 4.51, "direct_absorption_at_589_nm_per_μm": 0, "efficiency_of_an_ideal_solar_cell_0.5_μm_thick_by_direct_absorption_percent": 0.0}, "ground_state": {"method": "r²SCAN+rVV10", "program": "dft", "energy_above_hull_meV_per_atom": 105, "magnetic_order": "none"}, "notes_on_the_results": {"notes": ["Every transition is moved up by 0.73 eV, which makes the least direct gap 4.23 eV, as in HSE06. The band gap in HSE06 is 4.17 eV, and without phonons nothing is absorbed between the two.", "The transition across r²SCAN+rVV10's least direct gap, at the zone-boundary point k = (0.5, 0.5, 0), is forbidden or nearly so: its Kane energy 2|p|²/m is under 0.01 eV. The first transition at that point whose mean Kane energy is 1 eV or more lies 0.38 eV higher.", "Some polarisation reaches 1 per μm at 4.23 eV, and at 4.58 eV all of them do, a spread of 0.35 eV. The first polarisation lies at 9° from b and the last at 19° from a, 80° apart.", "Up to 11 eV, the mean ε₂, smoothed by 0.1 eV, has peaks of 4.4 at 4.8 eV, 3.4 at 6.1 eV, 1.4 at 7.5 eV and 1.3 at 8.4 eV.", "The onsets share the error of HSE06's gap. In our tests on crystals other than halides to which it gave 4 to 6 eV, HSE06 missed 14 measured band gaps by 0.4 eV on average, nearly always too narrow, and 28 edges of absorption by as much, either way.", "The remaining notes are on the crystal's structure and ground state.", "Its volume ends 5% smaller than in the measured structure from which it began. The calculation leaves out thermal and zero-point expansion."]}, "run_times": {"this_property": ["HSE06 single point with band energies (80 atoms, 8 k-points, bands at 4 k-points): 36 s on 32 vCPUs (AMD EPYC).", "r²SCAN+rVV10 single point with independent-particle optics (80 atoms, 24 k-points, 12-point k-mesh for the optics, 350 bands, k·p interpolation between the k-points): 81 s on 16 vCPUs (AMD EPYC).", "r²SCAN+rVV10 single point with independent-particle optics (80 atoms, 24 k-points, 1 k-point for the optics, 120 empty bands): 48 s on 16 vCPUs (AMD EPYC).", "Together these used 54 vCPU-minutes."]}}